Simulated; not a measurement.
{"reaction": "SiH3Br → SiH2 + HBr", "what": "Reductive elimination of H–Br from bromosilane, in the gas", "about": "Each species is calculated as one uncharged molecule in vacuum, in its lowest form found, whatever its form in a real solid, liquid or vapour. Molecules are chosen to fill series, and some have never been made.", "series": ["Reductive elimination of H–Br from MH3Br, in the gas", "Reductive elimination of H–X from SiH3X, in the gas"], "method": {"program": "The DFT code, in Gaussian basis sets, with all electrons and scalar relativity (X2C).", "structures": "Shapes, conformers and spins were searched with the learned potential OrbMol-v2. The lowest few of each spin were then relaxed in PBE0-D3(BJ), which also gave the harmonic vibrations. That used x2c-TZVPPall on C and H, and the energies' basis on other atoms.", "energies": "Single points on those structures, each with a search for lower electronic states, in x2c-TZVPPall (quadruple zeta from K on) with added diffuse functions, and with no counterpoise correction. Open shells are unrestricted, and so is a singlet where that lowers it. Each species has the spin that is lowest in ωB97M-V, which is the main method. ωB97M(2) is a double hybrid.", "CCSD(T)": "On restricted Hartree–Fock orbitals, in x2c-TZVPPall, plus MP2's change on going to x2c-QZVPPall with added diffuse functions. Hf to Hg instead have cc-pwCVTZ-PP and cc-pwCVQZ-PP, with core potentials. The valence is correlated, with any shells just under it, and the rest is frozen. It isn't extrapolated to a complete basis.", "thermal_terms": "An ideal gas at 1 bar, of rigid rotors with PBE0-D3(BJ)'s unscaled harmonic vibrations. The entropy of modes under about 100 cm⁻¹ is damped by Grimme's formula. Only one conformer counts, so entropies and free energies of floppy molecules are rough. All the methods share these terms, and the spin–orbit shift.", "charges_and_bond_orders": "Intrinsic charges and spin populations come from the DFT code's own form of intrinsic atomic orbitals, and bond orders are Wiberg–Mayer indices in similar orbitals.", "spin_orbit_coupling": "Only degenerate radicals' first-order lowering is counted, from their PBE0 orbitals, or for a free atom from the DFT code's built-in PBE atom."}, "check_against_measurements": "On 16 measured enthalpies of reductive elimination (of H2, CH4, SiH4 or a halogen, mostly from groups 13 and 14), ωB97M-V is off by a mean of 11 kJ/mol (3.7%), and passes the marks that were set beforehand. Its changes between like molecules are 14% off, and 16 of the 16 clear ones have the right sign. The other methods' mean errors are PBE0-D3(BJ) 2.6% on 17, r²SCAN-D4 5.1% on 17, ωB97M(2) 2.3%, CCSD(T) 2.1% on 17. Cases that the two ωB97M functionals were probably fitted to don't count for those.", "check_of_the_search": "Of 139 random reactions that were searched again, with 2.5 times the effort and other random starts, 0 of 263 species and 2 of 32 saddles came out over 4 kJ/mol lower. The largest fall in a barrier was 41 kJ/mol (13%). The reaction enthalpies moved by a mean of 0.1 kJ/mol (0.04%). That leaves out 1 whose repeat hadn't ended.", "products_less_reactants": {"enthalpy_at_298_K_kJ_per_mol": {"ωB97M-V": 306.2, "PBE0-D3(BJ)": 322.3, "r²SCAN-D4": 330.0, "ωB97M(2)": 312.3, "CCSD(T)": 307.4}, "agreement": "The 5 values agree on its sign. They span 24 kJ/mol, or 8% of ωB97M-V's.", "its_parts_kJ_per_mol": {"ωB97M-V electronic energy": 320.1, "spin–orbit shift": 0.0, "PBE0-D3(BJ) zero-point energy": -20.8, "heating to 298 K": 6.9}, "PBE0-D3(BJ)_entropy_at_298_K_J_per_mol_K": 143, "ωB97M-V_Gibbs_energy_at_1_bar_kJ_per_mol": {"298 K": 263, "500 K": 234, "700 K": 205}, "D3(BJ)_dispersion's_part_of_PBE0's_value_kJ_per_mol": 4.7}, "barrier": {"path": "One step, in the reactant's spin, in which a hydrogen moves from the centre to the ligand, which leaves. No other mechanism was searched, and one may be faster.", "search": "It's the lowest found in 16 tries with the learned potential OrbMol-v2, refined in PBE0-D3(BJ). It was followed downhill to both sides in PBE0-D3(BJ) too.", "check_against_measurements": "This reaction counts as unchecked, as the check had too few cases like it. A check on 9 measured activation energies (of β-hydride elimination from alkyls of B, Al and Ga, and of the decay of SiH4, Si2H6 and GeH4) missed its marks, as only 5 gave a saddle in PBE0. With ωB97M-V added for such saddles, 9 of the same cases give one, and ωB97M-V is off by a mean of 10 kJ/mol (6.3%), and most on Si2H6, whose saddle lies under its products. Its changes between like molecules are 83% off, and too few are clear for a verdict.", "notes": ["In enthalpy the saddle lies below the separate products, so parting those takes more than this barrier."], "from_the_separate_reactants_to_the_saddle_without_tunnelling": {"enthalpy_at_298_K_kJ_per_mol": {"ωB97M-V": 288.7, "PBE0-D3(BJ)": 290.9, "r²SCAN-D4": 298.9, "ωB97M(2)": 296.8, "CCSD(T)": 294.4}, "agreement": "The 5 values agree on its sign. They span 10 kJ/mol, or 4% of ωB97M-V's.", "its_parts_kJ_per_mol": {"ωB97M-V electronic energy": 300.3, "spin–orbit shift": 0.0, "PBE0-D3(BJ) zero-point energy": -14.0, "heating to 298 K": 2.4}, "PBE0-D3(BJ)_entropy_at_298_K_J_per_mol_K": 28, "ωB97M-V_Gibbs_energy_at_1_bar_kJ_per_mol": {"298 K": 280, "500 K": 274, "700 K": 269}, "D3(BJ)_dispersion's_part_of_PBE0's_value_kJ_per_mol": -0.8}, "saddle_in_PBE0-D3(BJ)": {"imaginary_wavenumber_cm⁻¹": 515, "breaking": [{"bond": "Si–H", "length_Å": 2.323, "order": 0.1}, {"bond": "Si–Br", "length_Å": 2.791, "order": 0.4}], "forming": [{"bond": "Br–H", "length_Å": 1.447, "order": 0.86}], "moving_hydrogen's_intrinsic_charge_e": 0.19, "centre's_intrinsic_charge_e": 0.08, "atoms_Å": "Si 0.000 0.000 0.000; H 0.496 -0.668 -1.269; H -0.202 2.286 -0.361; H 1.270 -0.275 0.784; Br 1.142 2.387 -0.887"}}, "rates": {"method": "Transition-state theory for this one path, with no tunnelling or recrossing. It's capped where the step or its reverse would outrun the collisions of hard spheres 5 Å across. It's the forward rate alone, in the high-pressure limit, so a small molecule at a reactor's pressure can be far slower, and a surface far faster. The rates aren't checked against measurements, and an error of 10 kJ/mol changes one 8-fold at 300 °C. The methods share their entropies, whose error can be tenfold too, and isn't in the spread.", "200 °C": {"log10_of_the_rate_per_s": {"ωB97M-V": -17.4, "PBE0-D3(BJ)": -18.1, "r²SCAN-D4": -19.0, "ωB97M(2)": -18.3, "CCSD(T)": -18.0}, "spread_across_methods_in_powers_of_ten": 1.6, "in_ωB97M-V": {"set_by": "the saddle", "ΔH_kJ_per_mol": 289, "log10_of_the_prefactor_of_exp(−ΔH/RT)_per_s": 14.6}}, "300 °C": {"log10_of_the_rate_per_s": {"ωB97M-V": -11.7, "PBE0-D3(BJ)": -12.0, "r²SCAN-D4": -12.7, "ωB97M(2)": -12.5, "CCSD(T)": -12.3}, "spread_across_methods_in_powers_of_ten": 0.9, "in_ωB97M-V": {"set_by": "the saddle", "ΔH_kJ_per_mol": 289, "log10_of_the_prefactor_of_exp(−ΔH/RT)_per_s": 14.6}}, "400 °C": {"log10_of_the_rate_per_s": {"ωB97M-V": -7.8, "PBE0-D3(BJ)": -7.9, "r²SCAN-D4": -8.6, "ωB97M(2)": -8.4, "CCSD(T)": -8.2}, "spread_across_methods_in_powers_of_ten": 0.8, "in_ωB97M-V": {"set_by": "the saddle", "ΔH_kJ_per_mol": 289, "log10_of_the_prefactor_of_exp(−ΔH/RT)_per_s": 14.7}}}, "species": [{"species": "SiH3Br", "name": "bromosilane", "formula": "H3BrSi", "spin": "singlet", "starts_relaxed": {"by the learned potential": 16, "by DFT, until clearly higher": 3}, "in_PBE0-D3(BJ)": {"bonds_to_the_centre": [{"ligand": "H", "count": 3, "distances_Å": {"Si–H": 1.48}, "bond_order": 0.94, "relaxed_force_constant_N_per_m": 290, "ligand's_intrinsic_charge_e": -0.11}, {"ligand": "Br", "count": 1, "distances_Å": {"Si–Br": 2.217}, "bond_order": 0.96, "relaxed_force_constant_N_per_m": 234, "ligand's_intrinsic_charge_e": -0.28}], "angles_degrees": {"Br–Si–H": [108], "H–Si–H": [111]}, "centre's_charge_e": {"intrinsic": 0.62, "Bader": 2.69}, "dipole_moment_D": 1.25, "highest_filled_level_eV": -8.46, "orbital_gap_eV": 7.8, "zero_point_energy_kJ_per_mol": 67.2, "entropy_at_298_K_J_per_mol_K": 263, "strongest_harmonic_infrared_bands_[cm⁻¹,km/mol]": [[428, 40], [921, 284], [942, 96], [2240, 58], [2255, 161]], "atoms_Å": "Si 0.000 0.000 0.000; H -0.192 -1.029 -1.046; H -1.290 0.641 0.340; H 0.618 -0.595 1.205; Br 1.367 1.556 -0.791"}}, {"species": "SiH2", "name": "silylene", "formula": "H2Si", "spin": "singlet", "spins_tried": ["singlet", "triplet"], "starts_relaxed": {"by the learned potential": 14, "by DFT, until clearly higher": 6}, "in_PBE0-D3(BJ)": {"bonds_to_the_centre": [{"ligand": "H", "count": 2, "distances_Å": {"Si–H": 1.525}, "bond_order": 0.98, "relaxed_force_constant_N_per_m": 239, "ligand's_intrinsic_charge_e": -0.12}], "angles_degrees": {"H–Si–H": [91]}, "centre's_charge_e": {"intrinsic": 0.23, "Bader": 1.36}, "dipole_moment_D": 0.16, "highest_filled_level_eV": -6.89, "orbital_gap_eV": 3.77, "zero_point_energy_kJ_per_mol": 30.5, "entropy_at_298_K_J_per_mol_K": 208, "strongest_harmonic_infrared_bands_[cm⁻¹,km/mol]": [[1009, 74], [2042, 479]], "atoms_Å": "Si 0.000 0.000 0.000; H -1.239 -0.856 0.246; H 0.580 -1.053 -0.939"}}, {"species": "HBr", "name": "hydrogen bromide", "formula": "HBr", "smiles": "Br", "spin": "singlet"}], "run_times": ["search over shapes, conformers and spins, with the learned potential OrbMol-v2, 3 runs (2 to 5 atoms): 10 to 11 s each on 4 vCPUs (AMD EPYC).", "PBE0-D3(BJ) relaxations and vibrations, in the DFT code, 3 runs (2 to 5 atoms): 6 to 38 s each on 4 vCPUs (AMD EPYC, Intel Xeon).", "single points in four functionals, with PBE0's charges and bond orders, in the DFT code, 4 runs (2 to 5 atoms): 10 to 50 s each on 4 vCPUs (AMD EPYC).", "CCSD(T) in a triple-zeta basis, and MP2 in a quadruple-zeta one, in the DFT code, 4 runs (2 to 5 atoms): 3 to 14 s each on 4 vCPUs (AMD EPYC).", "search for the saddle point, with the learned potential OrbMol-v2 (5 atoms): 47 s on 4 vCPUs (AMD EPYC).", "PBE0-D3(BJ) saddle search and vibrations, in the DFT code (5 atoms): 119 s on 4 vCPUs (AMD EPYC)."]}